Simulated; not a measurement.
{"formula": "LaHfSn", "space_group": "P4/nmm", "property": "Bader charges", "method": {"name": "r²SCAN, with Bader's analysis of the density", "program": "our DFT code", "known_error": "In our tests on over 100 crystals, our DFT code's and VASP's mean charges of an element differed by 0.01 e in the median, and by about 0.3 e at most, in perchlorates, where our DFT code's match a calculation with all the electrons."}, "notes": ["A Bader charge is not an oxidation state: in a salt it's usually smaller, and in an alloy it also counts how the atoms share the space.", "Our own script averages the atoms' charges, and gives any maximum of the density on a bond between two like atoms of a non-metal or metalloid to those atoms.", "Electrons between the atoms, as in an electride, count as an atom's unless the density has a maximum there.", "The values leave out spin–orbit coupling.", "The remaining notes are on the crystal's structure and ground state.", "r²SCAN can give a metal moments that are too large, or that the real one lacks, and can choose the wrong order."], "caution": "The crystal's structure or ground state is in some doubt; see the notes after the results.", "structure": {"origin_choice": 2, "cell": {"a": 4.462, "c": 8.678}, "sites": [["La", "2c", 0.25, 0.25, 0.3487], ["Hf", "2a", 0.75, 0.25, 0], ["Sn", "2c", 0.25, 0.25, 0.761]], "relaxed_in": "r²SCAN", "starting_structure": "a calculated one from the Alexandria database"}, "values": {"mean_charges_e": {"La": 1.26, "Hf": 0.64, "Sn": -1.89}, "mean_basin_volumes_Å3": {"La": 27.0, "Hf": 21.8, "Sn": 37.6}}, "ground_state": {"method": "r²SCAN", "program": "our DFT code", "energy_above_hull_meV_per_atom": 69, "magnetic_order": "ferromagnetic", "kind_of_order_is_decided_in_this_method": false}, "notes_on_the_results": {"notes": ["The remaining notes are on the crystal's structure and ground state.", "The magnetic order is undecided, since the lowest states are too close to rank with confidence."]}, "run_times": {"this_property": ["Our DFT code, r²SCAN single point with Bader charges (12 atoms, 256 k-points, spin-polarised): 74 s on 16 vCPUs (AMD EPYC)."]}}